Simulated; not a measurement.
{"formula": "Fe4O5", "space_group": "Cmcm", "property": "surface energy and band edges", "of": {"face": "(1 3 0)", "termination": "half a plane of FeO, with FeO at 0.63 Å, O at 0.91 Å, Fe at 1.11 Å, O at 1.32 Å, FeO at 1.59 Å and FeO at 2.20 Å beneath it as cut"}, "method": {"name": "r²SCAN+U (U = 2.5 eV on Fe) on a slab", "program": "dft", "known_error": "Magnets with a gap are untested, and on ten faces of other crystals ionisation energies were on average 0.8 eV too low in r²SCAN and 0.4 eV off in HSE06, and up to 1.7 and 1.1 too low. No slab in those tests had a U."}, "notes": ["Those differ slightly, which adds to the error of any difference between the runs, and can by itself fail a check.", "The slab was started in the crystal's magnetic order, and no other was tried at the face.", "The band edges are the crystal's own, and leave out the face's states in the gap.", "The moments are sizes, for each element's outermost atoms, however deep those lie. Each is within a sphere whose radius is about 0.4 of its atom's shortest bond, so a change in that bond at the face changes the value by that alone.", "The cut leaves half of one plane on each side, and a face that ends in a whole plane can have very different values.", "The cut breaks 21.7 Fe–O (2.02 to 2.18 Å) bonds per nm², for the two new faces together.", "The slab is bare and stoichiometric. A learned potential (PET-OMat) chose its cut and starting positions, from which r²SCAN+U relaxed it, with its middle held. A reconstruction may have been missed.", "The remaining notes are on the crystal's structure and ground state.", "In our tests on oxides, the gap in r²SCAN with a U missed measured ones by 0.5 eV on average, and was about as often too wide as too narrow.", "r²SCAN+U can choose the wrong magnetic order, or give one to a crystal that really has none."], "caution": "Some of these results are doubtful; see the notes after them.", "values": {"surface_energy_J_per_m2": 0.95, "ionisation_energy_eV": 4.43, "electron_affinity_eV": 3.46, "gap_at_face_eV": 0.6, "filled_surface_states_above_valence_top_eV": 0.22, "empty_surface_states_below_conduction_bottom_eV": 0.15, "tensile_surface_stress_averaged_over_directions_N_per_m": 2.4, "outer_atoms_move_out_from_slab_middle_A": {"Fe": -0.29, "O": -0.04}, "moment_within_spheres_of_topmost_atoms_μB": {"Fe": 3.27}, "their_moment_within_spheres_in_the_crystal_μB": {"Fe": 3.9}}, "structure": {"cell": {"a": 2.885, "b": 9.946, "c": 12.593}, "sites": [["Fe", "4a", 0, 0, 0], ["Fe", "4c", 0, 0.4944, 0.25], ["Fe", "8f", 0, 0.2625, 0.6156], ["O", "4c", 0, 0.8458, 0.25], ["O", "8f", 0, 0.0793, 0.1484], ["O", "8f", 0, 0.3654, 0.0358]], "relaxed_in": "r²SCAN+U (U = 2.5 eV on Fe)", "starting_structure": "a measured one from the Crystallography Open Database", "slab": {"atoms": 180, "thickness_A": 21.7, "surface_cell": {"a": 6.6, "b": 12.59, "gamma": 90.0}}}, "ground_state": {"method": "r²SCAN+U", "program": "dft", "energy_above_hull_meV_per_atom": 68, "magnetic_order": "antiferromagnetic", "kind_of_order_is_decided_in_this_method": false}, "notes_on_the_results": {"notes": ["A calculation of the band edges in HSE06 failed.", "In the slab's middle, the orbitals that have a U started from the crystal's own filling. Near its faces they went on from a thinner slab's, which had started from that too. The free atoms were slightly shaken. Some or all of the outer Fe ions ended in another filling than the crystal's. The outer ions' other fillings weren't searched, and one may lie lower.", "The remaining notes are on the crystal's structure and ground state.", "An atom of Fe has a shortest bond of 2.03 Å, against 2.20 in the starting structure.", "The lowest calculated mixture of competing phases rests on the fitted energy of Fe, with which that metal's compounds are usually off by 0.1 eV for each of its atoms, and seldom by over 0.3. Alloys and other metal-rich compounds of Fe are left out in r²SCAN+U, and one of them might lower the mixture.", "The magnetic order is undecided, since the lowest states are too close to rank with confidence.", "In its magnetic order, a distortion shifts atoms by up to 0.03 Å, which is averaged out in the structure that is given."]}, "run_times": {"this_property": ["The learned potential PET-OMat, first guess at the structure, which DFT may not use (36 atoms): 13 s on 4 vCPUs (AMD EPYC).", "The learned potential PET-OMat, screening and relaxations of candidate slabs, 5 runs: from 9 s (at most 96 atoms) to 17 min (at most 191 atoms, 12 faces) on 16 vCPUs (AMD EPYC), summing to 27 min.", "r²SCAN+U relaxation in a fixed cell, 7 runs (spin-polarised): from 4.7 min (36 atoms, 90 k-points, 6 steps) to 52 min (108 atoms, 8 k-points, cell with vacuum, 33 steps) on 16 vCPUs, summing to 1.8 h.", "r²SCAN+U relaxation in a fixed cell (180 atoms, 8 k-points, spin-polarised, cell with vacuum, 7 steps): 13 min on 32 vCPUs (AMD EPYC).", "r²SCAN+U single point, 12 runs (spin-polarised): from 26 s (36 atoms, 90 k-points) to 11 min (72 atoms, 30 k-points, cell with vacuum) on 16 vCPUs (AMD EPYC), summing to 34 min.", "r²SCAN+U single point, 2 runs (spin-polarised, cell with vacuum): 8.4 min (180 atoms, 15 k-points) and 15 min (72 atoms, 110 k-points) on 32 vCPUs (AMD EPYC).", "r²SCAN+U single point with band energies (180 atoms, 15 k-points, bands at 17 k-points, spin-polarised, cell with vacuum): 14 min on 32 vCPUs (AMD EPYC).", "r²SCAN+U single point with band energies, 3 runs (spin-polarised): from 12 s (36 atoms, 20 k-points, bands at 1 k-point) to 6.7 min (72 atoms, 30 k-points, bands at 38 k-points, cell with vacuum) on 16 vCPUs (AMD EPYC), summing to 7.2 min.", "HSE06 single point with band energies (36 atoms, 20 k-points, bands at 4 k-points, spin-polarised): 2.0 min on 16 vCPUs (AMD EPYC).", "PBEsol+U single point, 2 runs (36 atoms, 10 k-points, spin-polarised): 28 to 42 s each on 4 vCPUs (Intel Xeon).", "PBEsol+U search for the lowest filling of the orbitals (36 atoms, 10 k-points, spin-polarised, light settings): 41 s on 16 vCPUs (AMD EPYC).", "HSE06 single point with band energies (36 atoms, 20 k-points, bands at 4 k-points, spin-polarised): 19 min on 16 vCPUs (AMD EPYC).", "HSE06 single point, with its SCF unconverged, 2 runs (108 atoms, 6 k-points, spin-polarised, cell with vacuum): 76 min to 2.4 h each on 32 vCPUs (Intel Xeon).", "HSE06 single point, with its SCF unconverged (36 atoms, 12 k-points, spin-polarised, cell with vacuum): 3.6 min on 16 vCPUs (AMD EPYC).", "r²SCAN+U relaxation in a fixed cell (36 atoms, 20 k-points, spin-polarised, cell with vacuum, 7 steps): 15 min on 16 vCPUs (AMD EPYC).", "HSE06 single point (36 atoms, 12 k-points, spin-polarised, cell with vacuum): 46 min on 16 vCPUs (AMD EPYC).", "r²SCAN+U single point, with its SCF unconverged, 2 runs (72 atoms, 30 k-points, spin-polarised, cell with vacuum): 2.2 h each on 16 vCPUs (AMD EPYC).", "r²SCAN+U single point, out of memory (72 atoms, 30 k-points, spin-polarised, cell with vacuum): 7 s on 32 vCPUs (AMD EPYC).", "Together these used 282 vCPU-hours.", "These runs were for 5 cuts of its faces together."]}}